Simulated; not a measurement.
{"material": "amorphous C₅₈H₃₇Si₅ at 2.459 g/cm³", "family": "covalent amorphous films", "design": {"base": "C", "second": "Si", "second_percent": 5, "third": "H", "third_percent": 37, "fourth": null, "fourth_percent": 0, "packing": 98}, "nominal_atomic_percent": {"C": 58.0, "H": 37.0, "Si": 5.0}, "method": "One cell of this glass, which learned potentials quenched from the melt and DFT then relaxed. One cell's values scatter about the glass's. Springs hindered gas molecules from forming while it was hot, and where there is Si they also hinder any O from bonding to C or H. The density is an input. So fast a quench leaves far more dangling bonds than a real film has, and the composition may really crystallise or unmix. VASP then calculated the cells in r²SCAN+rVV10 at one k-point, without spin. A cell counts as relaxed if no force is over 0.15 eV/Å. A learned potential proposes how the ions follow a strain or a field, and directions in which it slides are pinned. That can leave one cell's modulus a fifth too high. The moduli are Voigt's averages, an upper bound. Neighbours are counted within 0.4 Å of the sum of their covalent radii but not across four-membered rings, and their means are over the atoms other than hydrogen. The mean bond length averages each kind of bond's median, and leaves out bonds to hydrogen. The formation energy is from the elements' crystals and molecules, whose runs had their own cutoff and k-meshes, with no correction. The electrons' responses are plain r²SCAN's. The spectrum is of independent electrons on a finer mesh, with the empty bands raised by HSE06's shift. The index is at 633 nm, from ε∞ in a finite field, with that spectrum's dispersion. A defect's absorption can pull a cell's index below √ε∞.", "check_against_measurements": {"summary": "Against measurements on deposited films, at their measured densities, this method's mean error, and its root-mean-square error in a change, were: Young's modulus 15% high and 31% (9 cases, and 4 with no value); index 31% high and 76% (10 cases, and 7 with no value); dielectric constant κ 4% low and 23% (13 cases, and 1 with no value). Over amorphous materials of all sorts, they were 1% high and 2% for 50 bond lengths, and 1% high and 13% for 53 coordination numbers. The index did no better than predicting no change. No formation energy or thermal conductivity was compared.", "properties": {"Young's modulus": {"bar": "missed, with an error in a change of 31%, against a bar of 22% and 143% for predicting no change", "least_change_taken_as_resolved": "37%"}, "dielectric constant κ": {"bar": "missed, with an error in a change of 23%, against a bar of 15% and 40% for predicting no change", "least_change_taken_as_resolved": "27%"}, "mean bond length": {"bar": "missed, with an error in a change of 2.7% among films, against a bar of 2% and 22% for predicting no change", "least_change_taken_as_resolved": "4%"}, "mean coordination number": {"bar": "missed, with an error in a change of 13% (15% among films), against a bar of 10% and 69% for predicting no change", "least_change_taken_as_resolved": "17%"}}, "failed": {"refractive index": "an error in a change of 76%, against a bar of 3.5% and 18% for predicting no change"}}, "atoms_in_the_cell": {"C": 78, "H": 50, "Si": 6}, "density_g_per_cm3": 2.459, "youngs_modulus_gpa": 295.188, "mean_coordination": 3.738, "mean_bond_length_angstrom": 1.583, "formation_energy_ev_per_atom": 0.271, "pressure_gpa": 16.476, "bulk_modulus_gpa": 211.859, "shear_modulus_gpa": 116.419, "hse06_gap_between_levels_at_gamma_ev": 0.373, "failures": ["It gave no response to a field. Its gap in r²SCAN is under 0.25 eV, which is too narrow for a finite field."], "structure_from_the_learned_potential": {"cubic_cell_side_angstrom": 9.207, "positions_angstrom": {"C": [[2.216, 5.705, 2.249], [6.066, 3.952, 8.283], [2.801, 5.58, 6.76], [8.084, 6.327, 4.965], [6.387, 6.395, 1.135], [7.671, 2.958, 0.482], [7.28, 4.104, 5.942], [7.102, 1.029, 1.866], [8.421, 5.627, 9.125], [7.188, 4.436, 7.298], [3.918, 2.324, 6.737], [2.263, 0.611, 3.637], [1.705, 5.87, 9.034], [7.338, 2.175, 8.416], [7.398, 5.305, 0.908], [0.349, 6.516, 0.236], [2.571, 7.199, 1.918], [5.719, 7.184, 4.784], [2.912, 1.406, 2.538], [4.237, 6.803, 5.101], [4.657, 7.648, 9.054], [7.776, 0.234, 2.728], [8.308, 5.2, 7.842], [2.134, 4.884, 0.922], [0.197, 7.222, 1.582], [1.575, 5.374, 7.613], [5.203, 1.644, 0.271], [0.084, 1.798, 1.838], [3.956, 5.283, 4.765], [2.157, 3.418, 5.375], [9.15, 0.762, 2.977], [3.385, 7.646, 4.175], [9.199, 5.447, 5.511], [5.863, 0.911, 1.257], [1.3, 5.684, 4.745], [8.647, 3.674, 3.86], [5.776, 6.694, 9.019], [6.388, 3.09, 3.888], [4.101, 3.564, 1.986], [0.797, 3.137, 1.978], [1.356, 3.652, 0.86], [6.665, 4.074, 0.47], [7.845, 2.286, 1.801], [6.926, 6.959, 5.733], [3.417, 2.663, 5.408], [8.614, 4.022, 5.324], [7.834, 0.946, 7.798], [0.221, 5.718, 6.98], [3.821, 1.35, 0.2], [3.785, 6.84, 6.557], [8.868, 0.289, 8.688], [5.401, 1.996, 3.983], [7.559, 8.081, 6.635], [3.218, 9.062, 4.563], [0.53, 4.001, 3.074], [8.167, 6.603, 3.631], [8.73, 8.905, 6.033], [2.927, 0.951, 1.204], [1.741, 0.139, 0.741], [1.394, 8.2, 1.849], [7.57, 3.028, 3.19], [2.249, 8.706, 8.491], [0.018, 6.369, 2.788], [6.764, 9.079, 7.485], [1.105, 8.992, 3.118], [1.081, 5.439, 3.214], [3.45, 2.612, 2.898], [3.549, 4.329, 0.778], [8.446, 1.194, 6.341], [5.875, 2.38, 8.283], [2.521, 4.98, 5.381], [4.036, 2.489, 4.234], [3.768, 7.591, 2.733], [5.048, 4.575, 5.443], [0.512, 1.101, 0.467], [5.467, 0.339, 6.857], [5.324, 1.855, 6.971], [6.199, 3.972, 5.034]], "H": [[8.954, 8.677, 5.01], [8.602, 3.472, 0.282], [8.505, 7.83, 1.499], [5.495, 0.093, 5.802], [7.872, 5.047, 1.858], [4.793, 8.411, 0.592], [0.223, 6.814, 7.021], [4.169, 0.352, 4.607], [5.413, 5.798, 8.575], [4.153, 8.555, 2.437], [7.989, 7.451, 7.408], [5.368, 1.405, 3.089], [1.804, 3.305, 4.343], [6.588, 6.993, 8.375], [4.682, 4.247, 2.59], [3.601, 3.715, 9.096], [1.795, 1.353, 4.281], [1.373, 6.748, 4.924], [8.359, 8.681, 9.2], [5.912, 6.548, 3.927], [7.361, 7.134, 3.197], [9.139, 1.321, 3.92], [4.68, 6.453, 7.056], [2.409, 7.236, 4.195], [5.921, 3.902, 1.213], [6.582, 6.253, 6.479], [7.354, 8.626, 3.268], [6.77, 7.322, 1.549], [5.253, 0.148, 1.705], [3.772, 3.237, 7.325], [1.598, 4.279, 7.67], [4.043, 5.114, 3.717], [5.132, 4.872, 6.468], [4.864, 2.916, 1.562], [5.728, 8.197, 4.38], [3.486, 4.893, 7.256], [5.668, 5.995, 1.843], [0.838, 8.255, 3.868], [7.753, 2.903, 7.714], [4.238, 5.163, 0.637], [4.551, 6.872, 2.553], [1.706, 0.807, 6.534], [5.971, 2.299, 6.227], [0.259, 7.339, 8.735], [2.793, 9.107, 5.565], [6.553, 8.678, 8.465], [5.798, 1.332, 4.748], [3.106, 5.334, 2.699], [5.113, 4.425, 8.136], [7.645, 1.525, 5.667]], "Si": [[0.861, 8.954, 7.342], [2.93, 7.187, 0.14], [1.097, 2.56, 8.622], [2.837, 1.348, 7.889], [0.497, 2.763, 6.318], [4.061, 8.426, 7.533]]}}, "structure_relaxed_by_dft": {"cubic_cell_side_angstrom": 9.207, "positions_angstrom": {"C": [[2.227, 5.715, 2.257], [6.065, 3.956, 8.276], [2.827, 5.57, 6.774], [8.074, 6.311, 4.95], [6.413, 6.409, 1.128], [7.651, 2.951, 0.495], [7.295, 4.088, 5.973], [7.09, 1.021, 1.876], [8.443, 5.622, 9.125], [7.2, 4.432, 7.304], [3.923, 2.318, 6.732], [2.253, 0.609, 3.653], [1.722, 5.886, 9.033], [7.316, 2.151, 8.434], [7.41, 5.304, 0.907], [0.361, 6.527, 0.229], [2.575, 7.209, 1.927], [5.718, 7.193, 4.78], [2.877, 1.418, 2.548], [4.234, 6.798, 5.097], [4.663, 7.644, 9.062], [7.764, 0.221, 2.724], [8.339, 5.179, 7.849], [2.143, 4.899, 0.927], [0.211, 7.228, 1.57], [1.6, 5.371, 7.621], [5.169, 1.671, 0.29], [0.073, 1.804, 1.837], [3.968, 5.281, 4.777], [2.148, 3.4, 5.386], [9.148, 0.765, 2.982], [3.388, 7.641, 4.181], [0.001, 5.424, 5.518], [5.822, 0.939, 1.284], [1.313, 5.68, 4.765], [8.632, 3.702, 3.85], [5.765, 6.674, 9.019], [6.382, 3.085, 3.9], [4.103, 3.575, 1.999], [0.776, 3.162, 1.965], [1.352, 3.67, 0.854], [6.664, 4.086, 0.465], [7.833, 2.284, 1.812], [6.915, 6.945, 5.73], [3.408, 2.641, 5.404], [8.624, 4.033, 5.325], [7.81, 0.926, 7.803], [0.239, 5.708, 6.982], [3.793, 1.381, 0.224], [3.786, 6.845, 6.557], [8.868, 0.288, 8.671], [5.385, 2.009, 3.942], [7.545, 8.057, 6.64], [3.254, 9.066, 4.54], [0.517, 4.028, 3.067], [8.176, 6.604, 3.627], [8.689, 8.89, 6.019], [2.919, 0.939, 1.227], [1.737, 0.137, 0.735], [1.398, 8.21, 1.843], [7.564, 3.039, 3.199], [2.239, 8.729, 8.473], [0.023, 6.359, 2.771], [6.754, 9.058, 7.494], [1.099, 8.993, 3.121], [1.094, 5.454, 3.233], [3.412, 2.627, 2.905], [3.561, 4.346, 0.784], [8.406, 1.165, 6.33], [5.862, 2.384, 8.294], [2.535, 4.964, 5.399], [4.02, 2.49, 4.235], [3.777, 7.567, 2.741], [5.091, 4.618, 5.452], [0.51, 1.11, 0.455], [5.466, 0.34, 6.855], [5.32, 1.838, 6.985], [6.203, 3.949, 5.066]], "H": [[8.906, 8.652, 4.994], [8.582, 3.455, 0.278], [8.519, 7.837, 1.494], [5.483, 0.096, 5.797], [7.879, 5.052, 1.859], [4.817, 8.408, 0.604], [0.246, 6.808, 7.025], [4.222, 0.322, 4.478], [5.372, 5.763, 8.635], [4.216, 8.509, 2.441], [7.988, 7.419, 7.399], [5.34, 1.47, 3.008], [1.779, 3.294, 4.359], [6.559, 6.93, 8.333], [4.663, 4.276, 2.611], [3.61, 3.73, 9.097], [1.777, 1.323, 4.325], [1.384, 6.744, 4.983], [8.396, 8.651, 9.168], [5.919, 6.562, 3.918], [7.347, 7.108, 3.187], [9.125, 1.311, 3.933], [4.698, 6.471, 7.041], [2.406, 7.244, 4.207], [5.912, 3.931, 1.207], [6.565, 6.229, 6.468], [7.36, 8.592, 3.247], [6.813, 7.348, 1.512], [5.184, 0.211, 1.758], [3.776, 3.24, 7.314], [1.614, 4.275, 7.682], [4.06, 5.106, 3.728], [5.218, 5.006, 6.442], [4.898, 2.944, 1.608], [5.729, 8.214, 4.385], [3.525, 4.886, 7.259], [5.708, 6.032, 1.869], [0.828, 8.253, 3.868], [7.762, 2.853, 7.749], [4.258, 5.176, 0.656], [4.531, 6.812, 2.569], [1.651, 0.79, 6.459], [5.969, 2.279, 6.239], [0.275, 7.336, 8.709], [2.915, 9.168, 5.576], [6.529, 8.661, 8.476], [5.778, 1.263, 4.643], [3.114, 5.345, 2.713], [5.111, 4.426, 8.117], [7.623, 1.508, 5.641]], "Si": [[0.853, 8.975, 7.299], [2.934, 7.215, 0.154], [1.075, 2.585, 8.607], [2.829, 1.388, 7.908], [0.472, 2.74, 6.311], [4.066, 8.419, 7.543]]}}, "run_times": ["melt and quenches on learned NEPs in LAMMPS, and an anneal on PET-MAD-S 1.6, 6 runs (134 to 136 atoms): 8,979 to 10,119 s each on 4 vCPUs (AMD EPYC).", "r²SCAN+rVV10 relaxation in VASP, 6 runs (134 to 136 atoms): 430 to 1,567 s each on 16 vCPUs (AMD EPYC, Intel Xeon).", "r²SCAN response to a field in VASP (135 atoms): 925 s on 16 vCPUs (Intel Xeon).", "r²SCAN+rVV10 force constants in VASP (135 atoms): 558 s on 16 vCPUs (Intel Xeon).", "r²SCAN+rVV10 elastic constants in VASP, 6 runs (134 to 136 atoms): 525 to 1,120 s each on 16 vCPUs (AMD EPYC, Intel Xeon).", "HSE06 levels in VASP, 4 runs (134 to 136 atoms): 105 to 432 s each on 16 vCPUs (AMD EPYC, Intel Xeon).", "r²SCAN optical spectrum in VASP, 4 runs (134 to 136 atoms): 303 to 414 s each on 16 vCPUs (AMD EPYC, Intel Xeon).", "r²SCAN response to a field in VASP, with no result, 3 runs: 42 to 67 s each on 16 vCPUs (AMD EPYC, Intel Xeon)."]}